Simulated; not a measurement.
{"formula": "Ba2CoGe2O7", "space_group": "P-42_1m", "property": "lattice thermal conductivity", "of": {"temperature_K": 600}, "method": {"name": "the phonons' Boltzmann equation with three-phonon, four-phonon and isotope scattering but none by spins, and wave-like tunnelling between branches, on forces from r²SCAN+U", "program": "The DFT code, phono3py 4.13 and FourPhonon 1.3, with our own scripts for the force constants", "known_error": "In our test of r²SCAN near 300 K on 7 crystals with such strongly damped phonons, it was typically a factor of 1.4 from the measured value, and mostly too low. None of those was a metal or a magnet, or held hydrogen."}, "notes": ["The conductivity is a mean over directions, for the perfect lattice as it is at 0 K, whether or not that survives to this temperature.", "The force constants were fitted to the forces in 58 randomly displaced supercells, with Born charges found by perturbation theory with PBEsol+U, on the crystal as relaxed in that, with a U of 3.32 eV on Co.", "The forces are those of the antiferromagnetic state that was calculated, at 0 K. Heat that the spins carry is left out, and so is their scattering of phonons. That scattering would lower the lattice's part, above all where the spins are disordered. In our test at 300 K, MnF₂, MnO and MnTe, and NiO and Fe₂O₃ with a U, came out at 0.7 to 1.4 times their measured conductivities, but Cr₂O₃ at 3.4 times.", "The strongest bonds set the cubic forces' share, which says little of a loosely held atom.", "The carriers' medians are weighted by the heat that each mode carries, and that of the free path needn't be the product of the other two. These medians follow whichever modes still carry the heat, so more scattering can raise them.", "Branches are counted from the lowest at each wavevector.", "The phonons' mesh has 225 wavevectors, and a listed mode's share of the heat is that of all its equivalent wavevectors together. The modes nearest Γ also stand for the longer waves that the mesh misses, so their shares, and those of the lowest frequencies, depend on the mesh. The four-phonon rates are sampled at random, so the lifetime and share of a mode that is scattered mostly that way can be far off.", "Tunnelling between branches is in the conductivity, and is left out of the shares of the heat and of the medians.", "The grains' walls are taken to scatter every phonon. The values by axis within one grain have the bulk crystal's tunnelling.", "An element's sites are numbered in the order in which the structure lists them.", "The heat capacity and the diffusivity too are the vibrations' alone.", "Wavevectors q are in the reciprocal axes of the conventional cell.", "The remaining notes are on the crystal's structure and ground state.", "In our tests on oxides, the gap in r²SCAN with a U missed measured ones by 0.5 eV on average, and was about as often too wide as too narrow.", "r²SCAN+U can choose the wrong magnetic order, or give one to a crystal that really has none."], "caution": "Some of these results are doubtful; see the notes after them.", "values": {"conductivity_W_per_m_K": 1.3, "conductivity_by_axis_W_per_m_K": {"a": 1.4, "b": 1.4, "c": 1.1}, "isotopically_pure_conductivity_W_per_m_K": 1.3, "conductivity_in_100_nm_grains_W_per_m_K": 1.1, "conductivity_by_axis_within_one_100_nm_grain_W_per_m_K": {"a": 1.2, "b": 1.2, "c": 0.93}, "frequency_below_which_heat_is_carried_in_100_nm_grains_cm-1": {"50%": 44, "90%": 363}, "percent_of_heat_by_the_lowest_three_branches_in_100_nm_grains": 65, "lattice_thermal_diffusivity_mm2_per_s": 0.54, "isochoric_heat_capacity_MJ_per_m3_K": 2.35, "heat_carriers": {"median_free_path_nm": 14, "median_speed_km_per_s": 2.3, "median_lifetime_ps": 6.4, "percent_of_heat_capacity_that_carries_half_the_heat": 0.36}, "frequency_below_which_heat_is_carried_cm-1": {"50%": 38, "90%": 314}, "percent_of_heat_by_frequency_cm-1": {"0 to 100": 80, "100 to 200": 7, "200 to 300": 3, "300 to 400": 4, "400 to 500": 1, "500 to 600": 1, "600 to 700": 0, "700 to 800": 5}, "percent_of_heat_by_branch": {"1": 26, "2": 31, "3": 15, "4": 3, "5": 1, "6": 1, "7 to 72": 24}, "modes_that_carry_the_most_heat": [{"branch": 2, "at": "q = (1/5, 0, 0)", "equivalent_wavevectors": 4, "frequency_cm-1": 22, "speed_km_per_s": 2.6, "lifetime_ps": 39, "percent_of_heat": 12.4}, {"branch": 1, "at": "q = (1/5, 0, 1/9)", "equivalent_wavevectors": 8, "frequency_cm-1": 26, "speed_km_per_s": 2.3, "lifetime_ps": 22, "percent_of_heat": 8.8}, {"branch": 3, "at": "q = (1/5, 0, 0)", "equivalent_wavevectors": 4, "frequency_cm-1": 38, "speed_km_per_s": 4.3, "lifetime_ps": 7.9, "percent_of_heat": 6.4}, {"branch": 2, "at": "q = (1/5, 0, 1/9)", "equivalent_wavevectors": 8, "frequency_cm-1": 28, "speed_km_per_s": 2.6, "lifetime_ps": 11, "percent_of_heat": 5.2}, {"branch": 3, "at": "q = (0, 0, 1/9)", "equivalent_wavevectors": 2, "frequency_cm-1": 33, "speed_km_per_s": 4.9, "lifetime_ps": 9.3, "percent_of_heat": 3.9}, {"branch": 1, "at": "q = (1/5, 1/5, 0)", "equivalent_wavevectors": 4, "frequency_cm-1": 27, "speed_km_per_s": 2.2, "lifetime_ps": 20, "percent_of_heat": 3.9}, {"branch": 2, "at": "q = (1/5, 1/5, 1/9)", "equivalent_wavevectors": 8, "frequency_cm-1": 33, "speed_km_per_s": 2.3, "lifetime_ps": 9.5, "percent_of_heat": 3.2}, {"branch": 1, "at": "q = (1/5, 0, 0)", "equivalent_wavevectors": 4, "frequency_cm-1": 21, "speed_km_per_s": 2.5, "lifetime_ps": 7.3, "percent_of_heat": 2.1}], "heat_capacity_weighted_anharmonic_linewidth_percent_of_frequency": 7.1, "cubic_forces_at_classical_thermal_displacements_percent_of_harmonic": 24, "four_phonon_percent_of_heat_carrying_phonons_scattering": 21, "tunnelling_percent_of_conductivity": 35}, "structure": {"cell": {"a": 8.398, "c": 5.564}, "sites": [["Ba", "4e", 0.1653, 0.6653, 0.4923], ["Co", "2a", 0, 0, 0], ["Ge", "4e", 0.3592, 0.8592, 0.0397], ["O", "2c", 0, 0.5, 0.8411], ["O", "4e", 0.3616, 0.8616, 0.7297], ["O", "8f", 0.0795, 0.1843, 0.8123]], "relaxed_in": "r²SCAN+U (U = 2.3 eV on Co)", "starting_structure": "a measured one from the Crystallography Open Database"}, "ground_state": {"method": "r²SCAN+U", "program": "dft", "energy_above_hull_meV_per_atom": 0, "magnetic_order": "antiferromagnetic"}, "notes_on_the_results": {"notes": ["The conductivity would be 21% higher without four-phonon scattering, and unchanged in the relaxation-time approximation.", "Our own correction for the longest sound waves, which phono3py's mesh samples poorly, gives 13% of the conductivity.", "Tunnelling isn't calculated again for the mean values without four-phonon scattering, with one isotope of each element and in grains, but is held at 0.45 W/(m K).", "By the fitted force constants, the lowest optical mode at Γ is 54 cm⁻¹, moving the atoms mostly perpendicular to c, with 93% of its kinetic energy on Ba; and the lowest mode of the waves that double the cell, at X, is 47 cm⁻¹, moving the atoms mostly along c, with 53% of its kinetic energy on Ba, 20% on O (12% on O3) and 20% on Ge.", "At 600 K its phonons are strongly damped. Heat then also shifts their frequencies, which is left out, and can change the value by a third or more.", "A separate calculation of its harmonic spectrum, by frozen waves, found no imaginary mode at its own wavevectors."]}, "run_times": {"this_property": ["Drawing of randomly displaced supercells: 2 s on 4 vCPUs (Intel Xeon).", "r²SCAN+U single point, 62 runs (spin-polarised): from 25 s (72 atoms, 3 k-points) to 2.0 min (120 atoms, 4 k-points) on 16 vCPUs (AMD EPYC), summing to 56 min.", "PBEsol+U single point, 4 runs (24 atoms, spin-polarised): from 16 s (16 k-points, light settings) to 21 s (24 k-points) on 4 vCPUs (AMD EPYC), summing to 76 s.", "PBEsol+U single point (24 atoms, 175 k-points, spin-polarised): 33 s on 16 vCPUs (AMD EPYC).", "PBEsol+U search for the lowest filling of the orbitals, 2 runs (24 atoms, 8 k-points, spin-polarised, light settings): 16 to 44 s each on 4 vCPUs (AMD EPYC).", "PBEsol+U relaxation (24 atoms, 24 k-points, spin-polarised, 6 steps): 21 s on 16 vCPUs (AMD EPYC).", "PBEsol+U single point with band energies, 2 runs (24 atoms, 175 k-points, spin-polarised): 31 s (bands at 15 k-points) and 33 s (bands at 27 k-points) on 16 vCPUs (AMD EPYC).", "PBEsol+U DFPT permittivity and Born charges with their ground state (24 atoms, 54 k-points, 96-point k-mesh for the field's response in a reduced basis, spin-polarised): 9.6 min on 16 vCPUs (AMD EPYC).", "phono3py and FourPhonon, phonon Boltzmann transport with three-phonon scattering and randomly sampled four-phonon processes, after a fit of force constants to given forces (24 atoms, 225 three-phonon q-points): 3.2 min on 16 vCPUs (Intel Xeon).", "Together these used 19 vCPU-hours."]}}